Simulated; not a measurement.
{"formula": "MnTa4Se8", "space_group": "F-43m", "property": "effective masses", "method": {"name": "r²SCAN without spin–orbit coupling or phonons, as the bare bands' conductivity masses, averaged over each edge's carriers at 300 K", "program": "The DFT code and BoltzTraP2 26.3.1", "known_error": "We have no test on magnets or on bands as narrow as its holes', whose masses depend strongly on the functional, and whose real carriers often hop as small polarons."}, "notes": ["The distance to the next band is the least at one k-point, among the states within 0.1 eV of the edge.", "The moments are held in their order, which a real crystal may have lost at 300 K. Another order, even of nearly the same energy, can halve or double a heavy mass.", "The remaining notes are on the crystal's structure and ground state.", "r²SCAN can choose the wrong magnetic order, or give one to a crystal that really has none."], "caution": "Some of these results are doubtful; see the notes after them.", "structure": {"cell": {"a": 10.492}, "sites": [["Mn", "4a", 0, 0, 0], ["Ta", "16e", 0.3961, 0.3961, 0.3961], ["Se", "16e", 0.1368, 0.1368, 0.1368], ["Se", "16e", 0.634, 0.634, 0.634]], "relaxed_in": "r²SCAN", "starting_structure": "a calculated one from the Alexandria database"}, "values": {"electron_mass_mₑ": 1.7, "electron_density_of_states_mass_mₑ": 3.1, "effective_density_of_conduction_states_at_300_K_per_cm3": 1.4e+20, "distance_to_the_next_conduction_band_of_its_spin_eV": 0.0, "hole_mass_mₑ": 3.6, "hole_density_of_states_mass_mₑ": 8.8, "effective_density_of_valence_states_at_300_K_per_cm3": 6.6e+20, "distance_to_the_next_valence_band_of_its_spin_eV": 0.0}, "ground_state": {"method": "r²SCAN", "program": "dft", "energy_above_hull_meV_per_atom": 55, "magnetic_order": "antiferromagnetic", "kind_of_order_is_decided_in_this_method": false}, "notes_on_the_results": {"notes": ["The gap of these bands, 0.46 eV, is well under HSE06's, 0.79, but HSE06 can overstate the gaps of such compounds, so either may be the nearer.", "The real crystal may be a metal, without these band edges.", "The magnetic cell is twice as large as the crystal's primitive cell. That folds the bands, so the next band can be the same one, brought from another wavevector.", "The remaining notes are on the crystal's structure and ground state.", "The crystal lies 55 meV per atom above another structure of this formula, one built by analogy with a form of MnNb₄Se₈, in space group P6_3/mmc.", "The magnetic order is undecided, since the lowest states are too close to rank with confidence. The spins lie 7.4 Å or more apart and hardly couple, so they would be paramagnetic at all but the lowest temperatures.", "Without a U, the gap in r²SCAN of a compound with moments on an open d shell can be several times too narrow."]}, "run_times": {"this_property": ["r²SCAN single point with band energies, 7 runs (26 atoms, 64 k-points, spin-polarised): from 32 s (bands at 1 k-point) to 19 min (bands at 320 k-points) on 16 vCPUs (Intel Xeon), summing to 43 min.", "BoltzTraP2, band interpolation and Boltzmann transport (26 atoms, 24 bands, 311 irreducible k-points): 8 s on 4 vCPUs (AMD EPYC).", "Together these used 11 vCPU-hours."]}}